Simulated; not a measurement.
{"formula": "MgZn(TeO3)2", "space_group": "C2/c", "property": "spin–orbit splittings at the band edges", "method": {"name": "r²SCAN with spin–orbit coupling", "program": "dft", "known_error": "In our tests on 11 semiconductors with no atom heavier than tellurium, r²SCAN's split-off energies were typically 5% under the measured ones (in Carrier and Wei, arXiv:cond-mat/0403409), while its gaps are usually too narrow, and its spin splittings have had only one test against measurement (Sakano et al., arXiv:1205.3005)."}, "notes": ["The bands, and so the gap, were made self-consistent with spin–orbit coupling, with no atom moved.", "The crystal has an inversion, which with time reversal keeps every level twofold, so no band's spins are split.", "Coordinates of k are in the reciprocal axes of the conventional cell.", "The remaining notes are on the crystal's structure and ground state.", "The gap in r²SCAN is typically 20 to 30% too narrow, by our tests."], "values": {"r²SCAN_gap_without_the_coupling_eV": 3.17, "r²SCAN_gap_with_the_coupling_eV": 3.17, "valence_top_at": "near k = (0.92, 0, −0.29)", "conduction_bottom_at": "zone-boundary point k = (0, 1, 0)", "valence_spin_splitting_meV": 0, "valence_spin_splitting_coefficient_α_eV_Å": 0, "conduction_spin_splitting_meV": 0, "conduction_spin_splitting_coefficient_α_eV_Å": 0}, "structure": {"cell": {"a": 9.664, "b": 9.649, "c": 6.792, "beta": 114.84}, "sites": [["Mg", "4e", 0, 0.0576, 0.25], ["Zn", "4e", 0, 0.7427, 0.25], ["Te", "8f", 0.1893, 0.369, 0.2769], ["O", "8f", 0.0962, 0.1064, 0.6431], ["O", "8f", 0.1311, 0.3731, 0.9784], ["O", "8f", 0.1833, 0.1751, 0.3057]], "relaxed_in": "r²SCAN", "starting_structure": "a calculated one from the Alexandria database"}, "ground_state": {"method": "r²SCAN", "program": "dft", "energy_above_hull_meV_per_atom": 81, "magnetic_order": "none"}, "notes_on_the_results": {"notes": ["Without the coupling, neither edge is a threefold level that lies clear of the other bands, so no split-off energy is given."]}, "run_times": {"this_property": ["r²SCAN+SOC single point with band energies (20 atoms, 36 k-points, with a search for the band edges over many further k-points): 18 s on 16 vCPUs (AMD EPYC)."]}}